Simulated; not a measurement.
{"material": "amorphous Si₀.₇Ho₀.₃O₁.₈₅ on GaN", "family": "amorphous insulators on GaN and silicon carbide", "design": {"channel": "GaN", "host": "Si", "guest": "Ho", "share": 0.3, "nitrogen": 0}, "what": "band alignment of amorphous Si₀.₇Ho₀.₃O₁.₈₅ on GaN(0001)", "method": "The line-up is the mean of 10 stacks in r²SCAN, and the insulator's edges are the median of 6 vibrating cells in dielectric-dependent PBE0. All were quenched with the learned potential PET-MAD. The channel's edges are HSE06's, with spin–orbit coupling. The code is our DFT code, but for the channel's lattice and spin–orbit shift and the permittivity, which are VASP's. The interfaces are abrupt, with no interlayer. A stack has a gap if r²SCAN gives it over 0.3 eV at its one k-point. The others are averaged in, and the barriers are unsound if they are the majority. The optical permittivity is from r²SCAN in VASP.", "check_against_measurements": {"summary": "Barriers for holes were compared with 18 photoemission values from three groups, mostly of simple oxides on GaN. A change of insulator within one group's values was 0.63 eV off, against 1.03 eV for predicting no change, but among the metal oxides alone it was hardly better than predicting no change. Barriers for electrons failed the same check (1.6 eV off, no better than no change), and oxynitrides, the interface's own dipole and the other properties are unchecked.", "properties": {"barrier for holes": {"bar": "missed, with an error in a change of 0.63 eV, where 0.5 was allowed and predicting no change gives 1.03", "least_change_taken_as_resolved": "0.65 eV"}}, "failed": {"barrier for electrons": "an error in a change of 1.63 eV, against a bar of 0.50 and 1.60 for predicting no change"}}, "known_limit": "Against 12 measured cases on GaN and SiC, ten of this method's conduction edges were within about 0.8 eV, as often high as low. MgO's was about 3 eV too low, and that of an oxide of Al and Ti 1.5 eV too high. So a change in the barrier for electrons between insulators was no better than predicting none. Where our DFT code holds a lanthanide's 4f shell in the core, it uses pslibrary's PAW files with an added f projector. That projector was set by agreement with VASP, so a repeat in VASP isn't wholly independent.", "caveats": ["The learned potential treated Ho as Y. DFT has Ho with its 4f shell in the core, so the edges leave out any 4f levels.", "By our own rule, a cell is partly crystallised if its cations' strongest Bragg peak is over half a perfect crystal's. Glassy ones have 0.15 to 0.4 of it, and some lie between.", "The hybrid's gaps of these glasses can miss those of real films by about 2 eV either way. Silica's is 9.9 eV against a measured 8.9 (Afanas'ev and Stesmans, 2000), and MgO's barriers on GaN are 2.3 eV for holes and 0.1 for electrons, against a measured 1.2 and 2.8 (Supardan and colleagues, 2019)."], "against_photoemission": "This very pair wasn't compared. In the check's SiO₂ on GaN, the barrier for holes is within 0.1 eV of the median of 2 series of measurements (whose values span 1.2 eV). This design may miss by another amount.", "percent_of_stacks_with_a_gap": 100.0, "channel_gap_ev": 3.154, "values": {"electron_barrier_ev": 3.421, "hole_barrier_ev": 1.453, "insulator_gap_ev": 8.028, "density_g_cm3": 3.968, "optical_permittivity": 2.532}, "standard_errors_of_sampling": {"electron_barrier_ev": 0.158, "hole_barrier_ev": 0.138, "insulator_gap_ev": 0.154, "density_g_cm3": 0.034, "optical_permittivity": 0.024}, "partly_crystallised_but_counted_with_the_rest": {"stacks": "0 of 10", "cells_of_the_glass": "0 of 6"}, "definitions": "The barrier for holes is the channel's valence edge less the insulator's, and that for electrons is the insulator's conduction edge less the channel's. By our own rule, the glass's valence edge passes over one filled level for every 20 anions, which in oxides usually puts it 0.2 to 0.7 eV under the highest, and with nitrogen can put it further. Its conduction edge passes over up to as many empty levels that are spread over fewer than ten atoms.", "run_times": ["r²SCAN and HSE06 on the channel's crystal in our DFT code (4 atoms): 11 s on 16 vCPUs (Intel Xeon).", "melt, quench and vibrations of the glass with PET-MAD, 6 runs (114 atoms): 1,840 to 2,635 s each on 4 vCPUs (AMD EPYC).", "r²SCAN relaxation of the glass in our DFT code, 6 runs (114 atoms): 258 to 457 s each on 16 vCPUs (Intel Xeon).", "levels of the glass in our DFT code, once with HSE06 and twice with dielectric-dependent PBE0, 6 runs (114 atoms): 359 to 662 s each on 16 vCPUs (Intel Xeon).", "melt and quench of the insulator on the channel with PET-MAD, 10 runs (291 atoms): 705 to 2,566 s each on 16 vCPUs (AMD EPYC, Intel Xeon).", "r²SCAN relaxation of the stack in our DFT code, 10 runs (381 atoms): 443 to 1,013 s each on 16 vCPUs (Intel Xeon)."]}